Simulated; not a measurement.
{"series": "Ions by the loss of F from AlMe₃₋ₙFₙ, in the gas", "what_changes": "the number of Me ligands that F replaces, n", "about": "These values are gathered from the members' own records, and the series may have further members that aren't given here. A pair of members is compared in the methods that have both. The methods disagree on it if two put it in opposite orders, each by more than any stated margin, and it's otherwise too close to tell if one is within that margin. Signs are counted likewise. A percentage is null where the mean size is within the margin. Agreement between methods doesn't show that they're right.", "quantities": [{"quantity": "the threshold at 0 K of dissociative attachment, with the electron on what is lost, in eV", "methods_and_checks": ["A threshold is the least energy that an electron has to bring for the parts at rest, with no barrier or resonance calculated, and a negative one means that the step gives out energy. Single points in PySCF, in a triple-zeta basis with diffuse functions (quadruple zeta for CCSD(T)), on ωB97X-D3(BJ) structures, with a shared spin–orbit shift and, unless the value is vertical, zero-point energy. A member may never have been made. Each ion has the lowest form that any start reached. Other isomers weren't searched for, and may lie lower. Thresholds of attachment aren't checked against measurements."], "members": [{"member": "e⁻ + AlMe2F → AlMe2 + F⁻", "ωB97M-V": 3.64, "PBE0-D3(BJ)": 3.44, "r²SCAN-D4": 3.5, "B2GP-PLYP-D3(BJ)": 3.53, "CCSD(T)": 3.62}, {"member": "e⁻ + AlMeF2 → AlMeF + F⁻", "ωB97M-V": 3.5, "PBE0-D3(BJ)": 3.32, "r²SCAN-D4": 3.38, "B2GP-PLYP-D3(BJ)": 3.42, "CCSD(T)": 3.52}, {"member": "e⁻ + AlF3 → AlF2 + F⁻", "ωB97M-V": 3.31, "PBE0-D3(BJ)": 3.14, "r²SCAN-D4": 3.2, "B2GP-PLYP-D3(BJ)": 3.23, "CCSD(T)": 3.35}], "agreement": {"margin": 0.05, "all methods": {"on_each_member's_sign": {"agree": 3, "disagree": 0}, "on_each_pair's_order": {"agree": 3, "disagree": 0}}, "PBE0-D3(BJ) against ωB97M-V": {"on_each_member's_sign": {"agree": 3, "disagree": 0}, "on_each_pair's_order": {"agree": 3, "disagree": 0}, "mean_difference": -0.183, "mean_absolute_difference_as_percent_of_the_mean_size": 5.3, "mean_absolute_difference_in_changes_between_members_as_percent_of_their_mean_size": 9.1}, "r²SCAN-D4 against ωB97M-V": {"on_each_member's_sign": {"agree": 3, "disagree": 0}, "on_each_pair's_order": {"agree": 3, "disagree": 0}, "mean_difference": -0.123, "mean_absolute_difference_as_percent_of_the_mean_size": 3.5, "mean_absolute_difference_in_changes_between_members_as_percent_of_their_mean_size": 9.1}, "B2GP-PLYP-D3(BJ) against ωB97M-V": {"on_each_member's_sign": {"agree": 3, "disagree": 0}, "on_each_pair's_order": {"agree": 3, "disagree": 0}, "mean_difference": -0.09, "mean_absolute_difference_as_percent_of_the_mean_size": 2.6, "mean_absolute_difference_in_changes_between_members_as_percent_of_their_mean_size": 9.1}, "CCSD(T) against ωB97M-V": {"on_each_member's_sign": {"agree": 3, "disagree": 0}, "on_each_pair's_order": {"agree": 3, "disagree": 0}, "mean_difference": 0.0133, "mean_absolute_difference_as_percent_of_the_mean_size": 0.8, "mean_absolute_difference_in_changes_between_members_as_percent_of_their_mean_size": 18.2}}}, {"quantity": "the threshold at 0 K of dissociative ionisation, in eV", "methods_and_checks": ["A threshold is the least energy that an electron has to bring for the parts at rest, with no barrier or resonance calculated, and a negative one means that the step gives out energy. Single points in PySCF, in a triple-zeta basis with diffuse functions (quadruple zeta for CCSD(T)), on ωB97X-D3(BJ) structures, with a shared spin–orbit shift and, unless the value is vertical, zero-point energy. A member may never have been made. Each ion has the lowest form that any start reached. Other isomers weren't searched for, and may lie lower. The check that follows covers only the members that are marked as within it. On 16 measured thresholds of dissociative ionisation (of halomethanes, three hydrides and three carbonyls), ωB97M-V is off by a mean of 0.25 eV (2.1%), which passes the limit of 3% that was set beforehand, as do its trends."], "members": [{"member": "e⁻ + AlMe2F → AlMe2⁺ + F + 2 e⁻", "ωB97M-V": 12.97, "PBE0-D3(BJ)": 12.85, "r²SCAN-D4": 13.05, "B2GP-PLYP-D3(BJ)": 12.99, "CCSD(T)": 13.13}, {"member": "e⁻ + AlF3 → AlF2⁺ + F + 2 e⁻", "ωB97M-V": 15.22, "PBE0-D3(BJ)": 15.16, "r²SCAN-D4": 15.29, "B2GP-PLYP-D3(BJ)": 15.25, "CCSD(T)": 15.32}], "agreement": {"margin": 0.05, "all methods": {"on_each_member's_sign": {"agree": 2, "disagree": 0}, "on_each_pair's_order": {"agree": 1, "disagree": 0}}, "PBE0-D3(BJ) against ωB97M-V": {"on_each_member's_sign": {"agree": 2, "disagree": 0}, "on_each_pair's_order": {"agree": 1, "disagree": 0}, "mean_difference": -0.09, "mean_absolute_difference_as_percent_of_the_mean_size": 0.6, "mean_absolute_difference_in_changes_between_members_as_percent_of_their_mean_size": 2.7}, "r²SCAN-D4 against ωB97M-V": {"on_each_member's_sign": {"agree": 2, "disagree": 0}, "on_each_pair's_order": {"agree": 1, "disagree": 0}, "mean_difference": 0.075, "mean_absolute_difference_as_percent_of_the_mean_size": 0.5, "mean_absolute_difference_in_changes_between_members_as_percent_of_their_mean_size": 0.4}, "B2GP-PLYP-D3(BJ) against ωB97M-V": {"on_each_member's_sign": {"agree": 2, "disagree": 0}, "on_each_pair's_order": {"agree": 1, "disagree": 0}, "mean_difference": 0.025, "mean_absolute_difference_as_percent_of_the_mean_size": 0.2, "mean_absolute_difference_in_changes_between_members_as_percent_of_their_mean_size": 0.4}, "CCSD(T) against ωB97M-V": {"on_each_member's_sign": {"agree": 2, "disagree": 0}, "on_each_pair's_order": {"agree": 1, "disagree": 0}, "mean_difference": 0.13, "mean_absolute_difference_as_percent_of_the_mean_size": 0.9, "mean_absolute_difference_in_changes_between_members_as_percent_of_their_mean_size": 2.7}}}, {"quantity": "the threshold at 0 K of dissociative attachment, with the electron on what remains, in eV", "methods_and_checks": ["A threshold is the least energy that an electron has to bring for the parts at rest, with no barrier or resonance calculated, and a negative one means that the step gives out energy. Single points in PySCF, in a triple-zeta basis with diffuse functions (quadruple zeta for CCSD(T)), on ωB97X-D3(BJ) structures, with a shared spin–orbit shift and, unless the value is vertical, zero-point energy. A member may never have been made. Each ion has the lowest form that any start reached. Other isomers weren't searched for, and may lie lower. Thresholds of attachment aren't checked against measurements."], "members": [{"member": "e⁻ + AlMe2F → AlMe2⁻ + F", "ωB97M-V": 6.05, "PBE0-D3(BJ)": 5.88, "r²SCAN-D4": 6.07, "B2GP-PLYP-D3(BJ)": 6.08, "CCSD(T)": 5.98}, {"member": "e⁻ + AlF3 → AlF2⁻ + F", "ωB97M-V": 4.56, "PBE0-D3(BJ)": 4.46, "r²SCAN-D4": 4.71, "B2GP-PLYP-D3(BJ)": 4.7, "CCSD(T)": 4.69}], "agreement": {"margin": 0.05, "all methods": {"on_each_member's_sign": {"agree": 2, "disagree": 0}, "on_each_pair's_order": {"agree": 1, "disagree": 0}}, "PBE0-D3(BJ) against ωB97M-V": {"on_each_member's_sign": {"agree": 2, "disagree": 0}, "on_each_pair's_order": {"agree": 1, "disagree": 0}, "mean_difference": -0.135, "mean_absolute_difference_as_percent_of_the_mean_size": 2.5, "mean_absolute_difference_in_changes_between_members_as_percent_of_their_mean_size": 4.7}, "r²SCAN-D4 against ωB97M-V": {"on_each_member's_sign": {"agree": 2, "disagree": 0}, "on_each_pair's_order": {"agree": 1, "disagree": 0}, "mean_difference": 0.085, "mean_absolute_difference_as_percent_of_the_mean_size": 1.6, "mean_absolute_difference_in_changes_between_members_as_percent_of_their_mean_size": 8.7}, "B2GP-PLYP-D3(BJ) against ωB97M-V": {"on_each_member's_sign": {"agree": 2, "disagree": 0}, "on_each_pair's_order": {"agree": 1, "disagree": 0}, "mean_difference": 0.085, "mean_absolute_difference_as_percent_of_the_mean_size": 1.6, "mean_absolute_difference_in_changes_between_members_as_percent_of_their_mean_size": 7.4}, "CCSD(T) against ωB97M-V": {"on_each_member's_sign": {"agree": 2, "disagree": 0}, "on_each_pair's_order": {"agree": 1, "disagree": 0}, "mean_difference": 0.03, "mean_absolute_difference_as_percent_of_the_mean_size": 1.9, "mean_absolute_difference_in_changes_between_members_as_percent_of_their_mean_size": 13.4}}}]}